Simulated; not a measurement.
{"formula": "VSe2", "space_group": "R-3m", "property": "magnetic moments under pressure", "method": {"name": "r²SCAN+rVV10, from cells of slightly less and more volume with the shape and atoms relaxed, at 0 K", "program": "dft", "known_error": "In our tests of r²SCAN on three strongly magnetic metals, the net moment's fall with pressure was within 12% of the measured one in two of them, but three times too small in YFe₂, and in 29 crystals whose d ln m/d ln V was 1 or more, another meta-GGA found no magnetic order in half, and typically differed by a factor of two in the rest."}, "notes": ["Its molecules, chains or layers are only weakly bound to one another, so the modulus, and any slope per GPa, is rough.", "The remaining notes are on the crystal's structure and ground state.", "Without a U, r²SCAN+rVV10 can turn an insulating sulfide or selenide with moments into a metal, as r²SCAN did GaV₄S₈ in our tests, though most such metals had no gap in HSE06 either.", "r²SCAN+rVV10 can give a metal moments that are too large, or that the real one lacks, and can choose the wrong order."], "caution": "Some of these results are doubtful; see the notes after them.", "structure": {"cell": {"a": 3.397, "c": 18.897}, "sites": [["V", "3a", 0, 0, 0], ["Se", "6c", 0, 0, 0.252]], "relaxed_in": "r²SCAN+rVV10", "starting_structure": "a calculated one from the Alexandria database"}, "values": {"log_moment_slope_with_log_volume": 0.5, "hydrostatic_bulk_modulus_GPa": 32.7}, "measured": ["Measured on VSe2 (1T trigonal, P-3m1): bulk modulus 46.5 GPa (300 K, high-pressure powder x-ray diffraction)."], "ground_state": {"method": "r²SCAN+rVV10", "program": "dft", "energy_above_hull_meV_per_atom": 17, "magnetic_order": "ferromagnetic", "kind_of_order_is_decided_in_this_method": false}, "notes_on_the_results": {"notes": ["With 2% less and more volume (steps of 0.02 in ln V), and the shape and atoms relaxed, in the same magnetic order, the pressure changes by +0.72 and −0.59 GPa, which is a bulk modulus of 32.7 GPa. Each 1% of volume changes a by 0.17% and c by 0.66%.", "The integral of the spin density's size, which is 0.60 μB per atom, changes by −1.07% when squeezed and by +0.95% when stretched, so d ln m/d ln V is 0.50. The net moment changes by −0.001 and +0.001 μB per formula unit.", "Its elastic constants didn't settle whether the structure is mechanically stable, and these results are for it with its symmetry kept.", "The remaining notes are on the crystal's structure and ground state.", "Another structure of this formula, one built by analogy with a form of TaSe₂, in space group R3m, lies 11 meV per atom below the crystal.", "Another structure of this formula, one from the Materials Project in space group P-3m1, lies 6 meV per atom below the crystal.", "The magnetic order is undecided, since the lowest states are too close to rank with confidence."]}, "run_times": {"this_property": ["r²SCAN+rVV10 relaxation in a fixed cell, 7 runs (3 atoms, 4,000 k-points, spin-polarised): from 14 s (1 step) to 33 s (3 steps) on 16 vCPUs (Intel Xeon), summing to 2.4 min."]}}